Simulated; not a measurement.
{"subject": "Diffusion of one Co adatom on Co(0001) with Ga in a quarter of its top layer", "series": ["Adatoms on Co(0001) with Ga in a quarter of its top layer, in which the adatom changes", "Co adatoms on Co(0001), with a solute in a quarter of its top layer, in which the solute changes"], "substrate": "The cell has Co₆₀Ga₄ and one adatom, in 10.06 × 10.06 Å at 60°, and is 22.0 Å high. It was cut from the hcp crystal (a = 2.516 Å in RPBE, and r²SCAN+rVV10's c/a of 1.626), with close-packed rows along x, and its lowest 32 atoms are held. The added element's arrangement is a chosen model, p(2×2), and wasn't compared with others, such as mixed, clustered or misfitted ones. In RPBE the slab's moments of over 0.3 μB are all parallel. The clean slab was relaxed in each semilocal method, also from one random shake, which found nothing lower by over 0.02 eV. No other reconstruction was tried, whatever the real face does.", "method": {"RPBE": "Plane-wave PAW in the DFT code, with a cutoff of 420 eV (the middle of a smooth one), 3 × 3 k-points centred on Γ, Gaussian smearing of 0.15 eV extrapolated to zero, and a dipole correction. Spin is collinear, with a free moment. Each site and saddle is converged to 0.03 eV/Å on DFT's own forces, and each saddle's DFT curvature along its path is negative or nearly zero, unless a doubt says otherwise. Forces had an SCF tolerance of 1e-6 eV an atom, which is looser than the default. Each energy had the default, and the program's search for lower electronic states. In a magnetic slab that search keeps the order of the slab's moments.", "r²SCAN+rVV10": "Converged in the same way at its own lattice constant (-2.1%), with a cutoff of 510 eV. Its points began at RPBE's, and it had no search of its own for other sites or paths.", "search": "The learned potential PET-OMat-S v1.0.0, corrected to this case's 20 RPBE points, proposed the structures. From 10 unlike places it found 2 sites and traced 1 path between sites, and 5 exchanges with one surface atom, of which DFT followed the lowest if it came within about 0.6 eV of the hops. Every energy here is DFT's, but which sites a saddle joins, and the stability of each point in other directions, rest on that corrected potential. An exchange that DFT didn't follow can still end far below the adatom's lowest site.", "left_out": "The energies have no zero-point or thermal part, and no spin–orbit coupling. The cell is neutral, and the surface has no defects but those named."}, "known_errors": ["No measurement on a strained, capped, alloyed or partly covered metal was compared. Against 87 measured barriers on flat faces, mostly of metals, r²SCAN+rVV10's median error is 26% (0.08 eV), more often too high than too low, which misses our mark of 20%. Between cases that share an adatom or a substrate and differ by over 0.1 eV, it has the right order in 169 of 186 pairs, with a mean error of 47% of the mean difference. The measurements have errors too, and those of different laboratories sometimes differ severalfold. On the 67 that all three have, the median errors are 25% in r²SCAN+rVV10, 26% in PBEsol and 19% in RPBE.", "Against 26 measured adsorption energies of metal atoms, nearly all on metals, r²SCAN+rVV10's median error is 26% (0.53 eV; always guessing the measured median gives 15%), and it binds too strongly in 21. That misses our mark of 10%.", "A harder search from other starts, begun on another potential, was made for 24 random cases of this sort. It changed none of 31 barriers by over 0.03 eV, and 2 more had a value in only one of the searches. Rearranged structures are only met by chance, and it met one over 0.1 eV below the usual search's lowest in 1 of those cases. In one its lowest site was 1.6 eV (20%) higher.", "In 15 random cases on flat metals, two more layers with a finer k-mesh and more vacuum changed barriers by a mean of 0.01 eV (2% of their mean size) and at most 0.03 eV, and adsorption energies by a mean of 0.04 eV (1% or less of their mean size) and at most 0.14 eV. In 1 case the larger cell gave no barrier. In one more the two cells' lowest sites were unlike structures, 2.8 eV apart.", "In 11 random cases on flat metals, a wider cell changed barriers by a mean of 0.01 eV (3% of their mean size) and at most 0.07 eV, and adsorption energies by a mean of 0.04 eV (1% of their mean size) and at most 0.11 eV. In one more the two cells' lowest sites were unlike structures, 1.1 eV apart."], "meanings": "An adsorption energy is from the clean slab and the free atom, and is negative where the atom binds. A barrier for hopping is the highest saddle on the lowest route that was found from the adatom's lowest site to a copy of it, less that site's energy. A structure counts as rearranged, and not as a site, if an atom of the slab has left its place, or if the adatom lies over 2 Å below where it would touch the slab from above (by covalent radii).", "energies_eV": {"barrier for hopping, in the easiest direction": {"RPBE": 0.654, "r²SCAN+rVV10": 0.506}, "adsorption energy": {"RPBE": -3.226, "r²SCAN+rVV10": -3.486}}, "rates_per_second": {"about": "At 25, 100, 250 and 400 °C, for crossing one copy of that saddle from the site that its barrier counts from, by transition-state theory with no tunnelling or recrossing. Every method takes RPBE's prefactors, which treat the adatom alone, on a held slab, as a quantum harmonic oscillator. The prefactors haven't been checked against measurements, and an error of 0.1 eV in a barrier changes a rate 49-fold at 25 °C and 5.6-fold at 400 °C.", "hopping, in the easiest direction": {"prefactor": "2.8e12, 2.8e12, 2.8e12, 2.8e12 (from vibrations of 3.3, 3.3 and 6.6 THz at the site, and 4.3 and 6.1 THz across the saddle)", "RPBE": "2.5e1, 4.1e3, 1.4e6, 3.5e7", "r²SCAN+rVV10": "7.8e3, 4.1e5, 3.7e7, 4.5e8"}}, "routes_in_RPBE": {"barrier for hopping, in the easiest direction": "Routes of this height span the whole plane. On the corrected potential one of them has 2 moves, of 2.9 and 2.9 Å, and advances by (2.5, -4.3) Å."}, "sites_and_saddles_in_RPBE": {"lowest site": {"place": "an hcp hollow (above an atom of the second layer)", "nearest_neighbours_A": "3 Co at 2.28", "height_over_the_clean_slab's_outermost_atom_A": 1.33, "most_displaced_atom_of_the_slab": "Co, by 0.07 Å", "adatom's_Bader_charge_e": 0.06, "adatom's_Hirshfeld_moment_muB_along_the_top_layer's": 2.15, "change_in_the_work_function_eV": -0.4, "atoms_around_the_adatom_A": "Co 0.00 0.00 0.00; Co 1.31 -0.76 -1.71; Co 0.00 1.52 -1.71; Co -1.31 -0.76 -1.71; Ga 2.51 1.45 -1.30; Ga 0.00 -2.90 -1.30; Ga -2.51 1.45 -1.30; Co 0.00 0.00 -3.71"}, "saddle of the hop": {"energy_over_the_lowest_site_eV": 0.654, "place": "0.4 Å from a bridge", "nearest_neighbours_A": "1 Co at 2.16, 1 Ga at 2.38", "height_over_the_clean_slab's_outermost_atom_A": 1.42, "most_displaced_atom_of_the_slab": "Ga, by 0.17 Å", "adatom's_Bader_charge_e": 0.06, "adatom's_Hirshfeld_moment_muB_along_the_top_layer's": 2.01, "change_in_the_work_function_eV": -0.43, "adatom's_rough_share_of_the_motion_along_the_path": 0.91, "atoms_around_the_adatom_A": "Co 0.00 0.00 0.00; Co 0.45 0.83 -1.94; Ga -0.94 -1.60 -1.48; Co 1.59 -1.43 -1.75; Co -2.07 0.68 -1.73; Co 2.91 0.72 -1.83; Co -0.88 2.92 -1.83; Ga 1.65 2.91 -1.39; Co 0.37 -0.74 -3.81; Co 0.38 -3.69 -1.85; Co -3.42 -1.47 -1.85"}, "other site 1": {"energy_over_the_lowest_site_eV": 0.092, "place": "an fcc hollow (above no atom of the second layer)", "nearest_neighbours_A": "2 Co at 2.29, 1 Co at 2.30", "height_over_the_clean_slab's_outermost_atom_A": 1.35, "most_displaced_atom_of_the_slab": "Co, by 0.08 Å", "adatom's_Bader_charge_e": 0.07, "adatom's_Hirshfeld_moment_muB_along_the_top_layer's": 2.16, "change_in_the_work_function_eV": -0.41, "atoms_around_the_adatom_A": "Co 0.00 0.00 0.00; Co -1.31 0.75 -1.73; Co 1.31 0.75 -1.73; Co 0.00 -1.51 -1.73; Ga 0.00 2.90 -1.31; Ga -2.51 -1.45 -1.31; Ga 2.51 -1.45 -1.31; Co 0.00 1.46 -3.74; Co -1.26 -0.73 -3.74; Co 1.27 -0.73 -3.74"}}, "clean_surface": {"work_function_eV": {"RPBE": 4.53, "r²SCAN+rVV10": 4.71}, "top_layer's_d_band_centre_from_the_Fermi_level_eV": {"RPBE": {"Co": -1.43}}, "largest_Hirshfeld_moment_of_an_atom_muB": {"RPBE": 1.83, "r²SCAN+rVV10": 1.85}}, "free_atom": {"moment_muB": {"RPBE": 3.0, "r²SCAN+rVV10": 3.0}}, "run_times": ["r²SCAN+rVV10 relaxation of a bulk metal in the DFT code (2 atoms): 14 s on 8 vCPUs (AMD EPYC).", "r²SCAN+rVV10 relaxation of a clean slab (64 atoms): 326 s on 16 vCPUs (AMD EPYC).", "RPBE relaxation of a bulk metal in the DFT code (2 atoms): 13 s on 8 vCPUs (AMD EPYC).", "RPBE relaxation of a clean slab, 2 runs (64 atoms): 111 to 535 s each on 16 vCPUs (Intel Xeon).", "search for sites and paths on the learned potential PET-OMat-S v1.0.0 (65 atoms): 129 s on 8 vCPUs (AMD EPYC).", "RPBE single points that steer the search in the DFT code, 7 runs (65 atoms): 67 to 263 s each on 16 vCPUs (AMD EPYC, Intel Xeon).", "search for sites and paths on the learned potential PET-OMat-S v1.0.0, corrected to the DFT points so far, 2 runs (65 atoms): 269 to 282 s each on 8 vCPUs (AMD EPYC).", "RPBE points that settle a minimum, and its search for lower states, in the DFT code, 2 runs (65 atoms): 340 to 347 s each on 16 vCPUs (Intel Xeon).", "RPBE points that settle a saddle, and its search for lower states, in the DFT code (65 atoms): 336 s on 16 vCPUs (Intel Xeon).", "RPBE single point of a clean slab, with the search for lower states, in the DFT code (64 atoms): 214 s on 16 vCPUs (AMD EPYC).", "RPBE states of a free atom in the DFT code (1 atoms): 30 s on 8 vCPUs (AMD EPYC).", "RPBE single points for the adatom's vibrations in the DFT code, 2 runs (65 atoms): 316 to 826 s each on 16 vCPUs (AMD EPYC, Intel Xeon).", "r²SCAN+rVV10 single point of a clean slab, with the search for lower states, in the DFT code (64 atoms): 732 s on 16 vCPUs (Intel Xeon).", "r²SCAN+rVV10 states of a free atom in the DFT code (1 atoms): 152 s on 8 vCPUs (AMD EPYC).", "r²SCAN+rVV10 points that settle a minimum, and its search for lower states, in the DFT code, 2 runs (65 atoms): 759 to 2,402 s each on 16 vCPUs (Intel Xeon).", "r²SCAN+rVV10 points that settle a saddle, and its search for lower states, in the DFT code (65 atoms): 1,956 s on 16 vCPUs (Intel Xeon)."]}